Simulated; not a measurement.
{"formula": "Bi2Ge2Se5", "space_group": "P-3m1", "property": "electronic permittivity and Born charges", "method": {"name": "HSE06 perturbation theory, with the ions held, on the structure from r²SCAN+rVV10", "program": "dft", "known_error": "In our tests of HSE06 on 19 crystals without moments, the electronic permittivity was typically 2% from the measured one, and at worst 35% too low."}, "notes": ["The remaining notes are on the crystal's structure and ground state.", "The ground state's two gaps alone don't show whether spin–orbit coupling has inverted the bands.", "Without spin–orbit coupling, the gap in r²SCAN+rVV10 of a compound of Pb, Bi or Po can be far wider than the real one, as it is in PbTe and Bi₂Te₃.", "With spin–orbit coupling a gap in r²SCAN+rVV10 is usually too narrow, unless the bands are inverted, so it needn't be nearer the real one than the gap without."], "caution": "Some of these results are doubtful; see the notes after them.", "values": {"electronic_permittivity": null, "refractive_index": null, "principal_refractive_indices": null, "birefringence": null, "reflectance_below_the_gap": null, "electronic_polarisability_Å3_per_formula_unit": null, "electronic_permittivity_tensor": null, "born_charges_e": null}, "structure": {"cell": {"a": 4.061, "c": 16.313}, "sites": [["Bi", "2c", 0, 0, 0.3151], ["Ge", "2d", "1/3", "2/3", 0.0974], ["Se", "1a", 0, 0, 0], ["Se", "2d", "1/3", "2/3", 0.4128], ["Se", "2d", "1/3", "2/3", 0.8072]], "relaxed_in": "r²SCAN+rVV10", "starting_structure": "a calculated one, made by putting other elements into a structure from the Materials Project or the Crystallography Open Database and relaxing it with the learned potential PET-OMat"}, "ground_state": {"method": "r²SCAN+rVV10", "program": "dft", "energy_above_hull_meV_per_atom": 41, "magnetic_order": "none"}, "notes_on_the_results": {"notes": ["The numbers that follow are only as calculated, and are too unsure to count as results. The response to a field didn't converge with the k-points of our usual mesh, and no finer one was run.", "Electronic permittivity ε∞, with the ions held: 21.15 in the plane of a and b and 13.26 along c, with a mean of 18.52. Well below the gap and above the vibrations, the mean gives a refractive index of 4.304, and the birefringence is 0.958, with the lower index for a field along c.", "Born charges in e, as means over directions: Bi +5.69 (principal values +3.45, +6.82 and +6.82), Ge +5.36 (principal values +3.04, +6.53 and +6.53), Se1 −5.25 (principal values −6.37, −6.37 and −3.01), Se2 −3.40 (principal values −4.44, −4.44 and −1.32), Se3 −5.03 (principal values −5.72, −5.72 and −3.66).", "Where the gap without exact exchange is narrow or closed, as it is here, HSE06's electronic permittivity can be far off.", "Spin–orbit coupling more than halves the gap in r²SCAN+rVV10, so these values, which leave it out, may be far off.", "The structure's stability wasn't tested in HSE06. In r²SCAN+rVV10 a vibration at Γ is imaginary, at 67i cm⁻¹."]}, "run_times": {"this_property": ["HSE06 single point (9 atoms, 36 k-points): 15 s on 16 vCPUs (AMD EPYC).", "HSE06 DFPT permittivity and Born charges with their ground state (9 atoms, 36 k-points): 8.4 min on 16 vCPUs (AMD EPYC).", "Together these used 2.3 vCPU-hours."]}}